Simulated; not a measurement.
{"fragment": "Al(CH3)2Cl", "formula": "AlC2H6Cl", "covered_by": "Cl*, 12 in the cell, or 8.2 a nm²", "face": "θ-CuAl₂(001)", "about": "Part of a network of reactions for the thermal atomic layer deposition of CuAl2 on itself. The slab was cut from the crystal at rev-vdW-DF2's lattice (a = 6.044, c = 4.870 Å), and is 7.1 Å thick, with its lowest 55% of atoms held and Al outermost. In rev-vdW-DF2 it had the lowest surface energy of 29 endings of 9 low-index faces that aren't polar, each in its smallest cell, at chemical potentials midway between those of the film's equilibria with its two neighbouring solids. In rev-vdW-DF2's tests of this slab with Cl, CO and an adatom, a finer k-mesh than the energies' moved an energy of adsorption by up to 0.07 eV (5.8%), a wider cell (where the site was the same) by 0.02 eV (1.8%), and more held layers by 0.10 eV (8.0%), where the percentages are of those energies' mean size. The film is taken to be this form of the crystal, though it may grow in another, or be amorphous.", "method": "Plane-wave PAW DFT in our DFT code. rev-vdW-DF2 made the structures and vibrations, from starts that learned potentials proposed, and r²SCAN+rVV10, optB88-vdW and RPBE are single points on those structures. optB88-vdW is close kin to rev-vdW-DF2, so their agreement shows little. RPBE has no dispersion, so it binds large fragments too weakly, to the slab and to each other. A star marks what is adsorbed. Energies are electronic, with no zero-point energy unless they say so. PET-MAD ran with D3 dispersion. The slab is Al64Cu24, with its lowest 48 atoms held, in a cell of 1.46 nm² by 27.5 Å, with a dipole correction. Its k-mesh is 3×3 for structures and 3×3 for energies, which are extrapolated from a Gaussian smearing of 0.2 eV. Each energy had a search for lower electronic states. rev-vdW-DF2's also tested for a magnet, and the other methods have spin only where it found one. In a bond or a structure the slab's atoms are marked (s) and the layer's (l), and z is from the slab's highest atom under the layer alone. Atoms count as bonded within 1.22 times the sum of their covalent radii plus 0.1 Å, and hollows of different stacking aren't told apart. Wavenumbers are with the slab held still, so by the reduced mass the stretch of a bond to one of its atoms is too low, by up to about half where that atom is much the lighter. The layer is held still too, so the stretch of a heavy atom's bond to one of its light atoms can be several times too low. The layer's copies are spectators, and whatever the equation names is added to them. Every structure has that same count, which stay whole on the slab but are arranged anew, and its energy is taken against the layer alone, as its own search arranged it, which needn't be the lowest way. What is added can squeeze the spectators into the rest of a small cell, which can cost more than on a wide face at this coverage. Only a metal atom that is added, bare or in a complex, may bond to spectators, and not if one of its ligands is their like. Any other bond to one counts as another species, and so as another step. Whether such a layer would form, or last at a process's temperature, isn't tested here.", "the_layer_alone_in_rev-vdW-DF2": {"copies_by_their_bonds": {"Cl to 2 Al": 8, "Cl to 1 Al": 4}, "it_rebuilds_the_face": "It moves atoms of the slab by up to about 0.8 Å."}, "known_errors": ["Against 9 binding energies of H, O and small molecules on Ru, Rh and Ir, derived from measurements, the mean absolute error was 0.33 eV (29% of the mean size) in rev-vdW-DF2, 0.49 (43%) in r²SCAN+rVV10, 0.33 (29%) in optB88-vdW and 0.29 (25%) in RPBE. In rev-vdW-DF2, all of them were too strong. RPBE's error is mostly that of NH₃ and two alkanes, which it binds too weakly or not at all. In rev-vdW-DF2, 7 differences between them of over 0.2 eV (0.61 on average) were 25% off, and 100% had the right sign. So rev-vdW-DF2 missed our pass mark (0.2 eV and 25%, with differences under 50% off and 85% right in sign). Trends between faces are barely tested. No measured case had a halogen, a precursor or a large ligand, or was on Mo or a compound.", "In all 26 whole reactions that were checked against tabulated enthalpies (of metal halides, carbonyls and RuO₄), all four methods put the way from the gaseous precursor to the film too far uphill, by a mean 1.6 to 1.9 eV a molecule (47% to 57% of the mean size). Their spread doesn't show this error, and how it's shared among the steps is unknown.", "That check is of clean faces. Among spectators only two values were checked, water's binding among O on Ru and CO's barrier to burning among O on Rh (with 0.44 of a layer, against the measured 0.5), and the mean absolute error was 0.18 eV (20% of the mean size) in rev-vdW-DF2, 0.33 (37%) in r²SCAN+rVV10, 0.18 (21%) in optB88-vdW and 0.27 (30%) in RPBE. These are too few for a pass.", "A lower arrangement may exist. A fragment that is no step's reactant has seldom had such a start.", "Of 161 random states and tops on covered faces, a search twice as long from another seed found one lower by over 0.1 eV for 29 (18%), by 1.12 eV at most, and only a higher one for 25. It found one for 1 of the 2 that had none.", "In 14 random cases with no spin in the narrower cells, VASP's r²SCAN+rVV10 gave the saddles' heights over their two ends within 0.008 eV of this program's on average (1.0% of their mean size), and 0.04 eV at worst."], "search": "The learned potential PET-MAD relaxed 56 starts, and then 32 changes to the lowest. The starts brought the free molecule down onto the layer or into a hole in it, or took its poses from the clean face, so a lower form may lie behind a barrier. Some were set aside, as it bonded to a spectator (35 starts); one of the slab's atoms left its site (2 starts); a spectator rose out of contact with the slab (1 start). Another learned potential relaxed the lowest again. DFT relaxed 5 of the proposed structures.", "reaction": "Al(CH3)2Cl(g) → Al(CH3)2Cl*", "its_energy_eV": {"covered": {"rev-vdW-DF2": -0.42, "r²SCAN+rVV10": -0.42, "optB88-vdW": -0.59, "RPBE": 0.29, "range": "0.88 eV, 205% of their mean size (0.17 eV without RPBE)", "signs": "differ, but only by RPBE's"}, "clean": {"rev-vdW-DF2": -1.33, "r²SCAN+rVV10": -1.44, "optB88-vdW": -1.39, "RPBE": -0.57}}, "rise_from_the_clean_face_eV": {"rev-vdW-DF2": 0.91, "r²SCAN+rVV10": 1.02, "optB88-vdW": 0.8, "RPBE": 0.86, "range": "0.22 eV, 25% of their mean size (0.22 eV without RPBE)", "signs": "agree"}, "in_rev-vdW-DF2": {"bonded": "it lies clear of the slab", "bonded_on_the_clean_face": "Al to 2 Al; Cl to 1 Al", "bonds_to_the_slab_Å": "none, and the nearest contact is 4.46 Å", "own_bonds_Å": {"Al1–C2": 1.95, "Al1–C6": 1.95, "Al1–Cl10": 2.14}, "bader_charge_e": 0.01, "bader_charges_e": {"Al1": 2.26, "C2": -0.74, "C6": -0.73, "Cl10": -0.82}, "work_function_eV": {"the_layer_alone": 5.41, "with_it": 5.4}, "wavenumbers_cm-1": "27 35 45 51 67 79 91 136 162 168 178 420 573 589 615 672 702 731 1180 1184 1396 1399 1402 1408 2930 2932 2992 2996 3028 3028", "to_the_nearest_spectators_Å": ["H3–Cl(l) 2.90", "Al1–Cl(l) 3.07", "C6–Cl(l) 3.51"], "structure_Å": "Al1 0.00 0.00 4.28; C2 1.90 0.20 4.68; H3 2.36 1.05 4.16; H4 2.46 -0.72 4.42; H5 2.03 0.36 5.76; C6 -0.98 -1.68 4.41; H7 -2.04 -1.59 4.11; H8 -0.96 -2.03 5.46; H9 -0.51 -2.47 3.81; Cl10 -1.16 1.78 3.98; Cl(l) 1.97 3.01 2.07; Cl(l) 0.71 0.05 1.30; Cl(l) -2.23 -2.36 1.20"}, "notes": ["Al(CH3)2Cl* is bound differently on the clean face (Al to 2 Al; Cl to 1 Al), so the two faces' values are of unlike states."], "doubts": ["Some of these results are doubtful; see the notes after them."], "notes_on_the_results": {"doubts": ["Al(CH3)2Cl*, with the layer, moves an atom of the slab by about 0.99 Å, so it doesn't simply lie on the face as that was cut."]}, "run_times": ["a search for a fragment's layers with the learned potential PET-MAD (108 atoms): 1,717 s on 16 vCPUs (AMD EPYC).", "anneals by molecular dynamics, and relaxations with a learned potential, and not DFT (100 atoms): 121 s on one shared H100.", "relaxations with a learned potential, and not DFT, 2 runs (100 to 110 atoms): 1 to 5 s each on one shared H100.", "rev-vdW-DF2 relaxation of a slab in our DFT code, 10 runs (100 to 110 atoms): 130 to 1,101 s each on 16 vCPUs (AMD EPYC, Intel Xeon).", "rev-vdW-DF2 single point on a slab in our DFT code, with a search for lower electronic states, 4 runs (100 to 110 atoms): 59 to 686 s each on 16 vCPUs (AMD EPYC, Intel Xeon).", "a search for a fragment's poses with the learned potential PET-MAD (98 atoms): 1,244 s on 16 vCPUs (AMD EPYC).", "a search for a fragment's poses among spectators with the learned potential PET-MAD (110 atoms): 692 s on 16 vCPUs (AMD EPYC).", "r²SCAN+rVV10 single point on a slab in our DFT code, with a search for lower electronic states, 2 runs (100 to 110 atoms): 161 to 213 s each on 16 vCPUs (AMD EPYC).", "optB88-vdW single point on a slab in our DFT code, with a search for lower electronic states, 2 runs (100 to 110 atoms): 51 to 69 s each on 16 vCPUs (AMD EPYC).", "RPBE single point on a slab in our DFT code, with a search for lower electronic states, 2 runs (100 to 110 atoms): 44 to 47 s each on 16 vCPUs (AMD EPYC).", "rev-vdW-DF2 force constants of an adsorbate by finite differences in our DFT code, 2 runs (110 atoms): 904 to 981 s each on 16 vCPUs (AMD EPYC)."]}